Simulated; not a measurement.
{"formula": "USiAsO", "space_group": "Pmmn", "property": "orbital make-up of the electronic states", "method": {"name": "r²SCAN, with Löwdin's projections of the states", "program": "our DFT code", "known_error": "In our tests on 61 crystals, our DFT code and VASP agreed within 0.05 eV on a centre and 1 point on a share nine times in ten, but another choice of orbitals often changes a share by 10 to 60% of itself, and typically moves a centre by 0.1 eV, or by 0.3 for an early metal's d and 0.7 for a metal's p."}, "notes": ["Our DFT code projects the states on free atoms' orbitals, made orthogonal by Löwdin's method, and our own script averages over energy, so counts and shares are approximate.", "A shell's centre is the mean energy of the middle 80% of its filled states, over all its element's atoms, and its marks are the means around their 10% and 90% points. Its count includes its share of the bonds, so a formally empty shell has one too.", "What a shell has below the lowest energy that is counted, as in the 2s bands of N, O and F, is left out, so its count can be short.", "Energies are from the Fermi level, and states are counted down to −12 eV, or −17 for As 4s. A shell may have gaps between its marks, so its centre is a mean and needn't be a level. Weight in a distant band can pull a mark far out, and the centre too.", "In reality the 5f states of U are much changed by spin–orbit coupling and by correlation, which are left out, so their figures are only a rough guide.", "Densities of states are of both spins, and are converged to about 5%, except beside narrow peaks and in dips. Those at the Fermi level are averaged over about 0.1 eV, so beside a steep edge they take in its tail.", "The rest of the states lies in shells that aren't named, such as most elements' outer s, or in no orbital, as between the atoms. Most metals' empty p shells aren't projected on, so their neighbours' counts and shares take in part of that weight.", "The d shell of U is wide enough to take in part of the neighbours' states, so its weight in the filled states and at the Fermi level can be too high.", "The remaining notes are on the crystal's structure and ground state.", "A partly filled 5f shell has several states in r²SCAN, and a calculation can end in one that is up to 0.1 eV per atom above the lowest, with another gap and another ranking of the magnetic orders. In our tests, r²SCAN's volumes for metals with moments on uranium ran from 4% too small to 7% too large. An order of the 5f electrons can distort a crystal far more here than it really does: in our tests it strained a cubic one by 3.5%.", "DFT can miss strong correlation in the 5f bands of uranium, so the real states at the Fermi level may be quite different.", "r²SCAN can give a metal moments that are too large, or that the real one lacks, and can choose the wrong order."], "caution": "The crystal's structure or ground state is in some doubt; see the notes after the results.", "values": {"filled_shells": {"U 6d": {"electrons_per_atom": 1.8, "centre_eV": -4.94, "lower_mark_eV": -9.0, "upper_mark_eV": -1.2}, "U 5f": {"electrons_per_atom": 2.9, "centre_eV": -1.16, "lower_mark_eV": -4.8, "upper_mark_eV": -0.4}, "Si 3p": {"electrons_per_atom": 2.3, "centre_eV": -3.52, "lower_mark_eV": -8.8, "upper_mark_eV": -0.7}, "As 4s": {"electrons_per_atom": 1.5, "centre_eV": -11.11, "lower_mark_eV": -12.4, "upper_mark_eV": -6.7}, "As 4p": {"electrons_per_atom": 3.5, "centre_eV": -3.09, "lower_mark_eV": -6.7, "upper_mark_eV": -1.3}, "O 2p": {"electrons_per_atom": 4.6, "centre_eV": -5.69, "lower_mark_eV": -6.7, "upper_mark_eV": -4.1}}, "states_at_the_fermi_level_per_eV_per_atom": 0.3, "mean_states_per_eV_per_atom_in_ranges_from_the_fermi_level": {"−1.5 to 0 eV": 0.56, "−0.3 to 0 eV": 0.31, "0 to 0.3 eV": 0.48, "0 to 1.5 eV": 1.11}, "shares_at_the_fermi_level_percent": {"U 5f": 46, "Si 3p": 26, "U 6d": 9, "As 4p": 8, "O 2p": 1, "As 4s": 1, "the rest": 10}, "states_at_the_fermi_level_per_eV_per_atom_of_its_element": {"U 6d": 0.11, "U 5f": 0.55, "Si 3p": 0.31, "As 4s": 0.006, "As 4p": 0.09, "O 2p": 0.009}}, "structure": {"origin_choice": 2, "cell": {"a": 3.632, "b": 3.89, "c": 10.363}, "sites": [["U", "2a", 0.25, 0.25, 0.1322], ["Si", "2b", 0.25, 0.75, 0.4433], ["As", "2a", 0.25, 0.25, 0.7266], ["O", "2b", 0.25, 0.75, 0.0008]], "relaxed_in": "r²SCAN", "starting_structure": "a calculated one from the Open Quantum Materials Database"}, "ground_state": {"method": "r²SCAN", "program": "our DFT code", "energy_above_hull_meV_per_atom": 300, "magnetic_order": "antiferromagnetic"}, "notes_on_the_results": {"notes": ["Within 1.5 eV of the Fermi level the density of states, per eV and atom and averaged over about 0.1 eV, is highest (2.04) at +1.45 eV. Within 1.5 eV of the Fermi level it is lowest (0.22) at −1.30 eV.", "The remaining notes are on the crystal's structure and ground state.", "The crystal's relaxation began in space group P4/nmm with 8 atoms in the primitive cell, and didn't keep that symmetry.", "The ground state's moments on uranium are the spins alone, without the orbital moments that spin–orbit coupling brings. The real moments on uranium, and their order, may be quite different, and in many such metals they vanish.", "Against the structure on which the magnetic orders were first compared, the lowest one's relaxation strains the crystal by up to 4.3% and shifts atoms by up to 0.58 Å."]}, "run_times": {"this_property": ["Our DFT code, r²SCAN single point with density of states (16 atoms, 200 k-points, 1,134-point k-mesh for the density of states, spin-polarised): 3.9 min on 16 vCPUs (AMD EPYC)."]}}